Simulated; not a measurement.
{"formula": "KAg5S3", "space_group": "P-62c", "property": "point defect", "of": {"defect": "interstitial K"}, "method": {"name": "r²SCAN supercell at one k-point, searched from several starting structures in PBEsol, corrected for its size, and set against HSE06's band edges", "program": "VASP 6.6.1, with our DFT code for the band edges and the permittivity, and pydefect 0.10.1 for the correction"}, "notes": ["Charges from +1 to −1 were calculated, in a supercell of 108 atoms whose images lie 13.4 Å apart. There, at one mean-value k-point, away from Γ, VASP relaxed seven defect structures with PBEsol, and then, with r²SCAN, the best at each charge that the defect held. A relaxation stops, often at its first step in the second functional, once it is predicted to gain under 4 meV more in the first or 8 meV in the second, and that gain is counted. One that runs out of steps may have up to 50 meV left. The size correction (after Kumagai and Oba) uses a static permittivity of 8.8 to 10.4 by axis.", "The remaining notes are on the crystal's structure and ground state.", "r²SCAN puts Cu's and Ag's filled d levels too high, so such a compound's gap is typically 0.6 to 1.1 eV too narrow, and can close."], "caution": "Some of these results are doubtful; see the notes after them.", "values": {"stable_charges": null, "transition_levels": null, "formation_energy_with_fermi_level_at_valence_band_top_eV": null, "formation_energy_with_fermi_level_in_mid_gap_eV": null}, "structure": {"cell": {"a": 13.358, "c": 7.929}, "sites": [["K", "2a", 0, 0, 0], ["K", "4f", "1/3", "2/3", 0.0006], ["Ag", "6g", 0.475, 0, 0], ["Ag", "6h", 0.3085, 0.0036, 0.25], ["Ag", "6h", 0.3574, 0.3579, 0.25], ["Ag", "12i", 0.1541, 0.8208, 0.0004], ["S", "6h", 0.0895, 0.8728, 0.25], ["S", "6h", 0.1167, 0.5397, 0.25], ["S", "6h", 0.449, 0.2239, 0.25]], "relaxed_in": "r²SCAN", "starting_structure": "a measured one from the Crystallography Open Database"}, "ground_state": {"method": "r²SCAN", "program": "our DFT code", "energy_above_hull_meV_per_atom": 0, "magnetic_order": "none"}, "notes_on_the_results": {"notes": ["The band edges are HSE06's, by our DFT code, 1.2 eV apart. Aligned by the mean electrostatic potential, HSE06's valence-band top lies 0.45 eV below r²SCAN's, and its conduction-band bottom 0.03 eV below r²SCAN's, whose gap is 0.79 eV with the supercell's settings. Unless it is said below, a deep level stays put while those edges move, so its depth changes by that edge's shift.", "The defect's levels aren't settled, since at a charge of −1 the whole cell rearranged. Started from the same rearrangement, the perfect supercell gains nothing that matters in PBEsol, so the rearrangement is the defect's own, and reaches too far for this cell.", "The study goes on without counting those runs of the defect, so none of the numbers below is settled. That leaves no calculated state at a charge of −1, though one there may be stable. It may lie far lower, so any formation energy below may be far too high, and any charge beyond those that were calculated is a guess. As the Fermi level rises through the gap, the defect's charge goes from +1 to 0. (+1/0) is shallow: no deeper state of its electron was found, and a hydrogen-like model with a calculated band mass of 0.18 free-electron masses binds it by roughly 0.026 eV.", "At a charge of +1, it has 4 S at 2.92 to 3.09 Å, 4 Ag at 3.28 to 3.46 Å and 1 K at 3.30 Å, and one Ag atom has moved 2.3 Å away from it.", "Formation energy, not settled: 1.17 eV with the Fermi level in mid-gap (0.56 eV at the valence-band top and 1.74 eV at the conduction-band bottom), under the conditions of growth that favour the defect most, with a chemical potential, counted from the element at 0 K, of −1.83 eV for K, in equilibrium with elemental Ag and solid K₂Ag₄S₃ from the Materials Project. Under the conditions that favour it least, it costs 0.87 eV more.", "At a charge of −1 at least one starting structure didn't settle, or rearranged the whole cell, and is left out.", "Only its likeliest places were calculated, so a lower one may have been missed. At a charge of +1 it has pushed one Ag so far that it may have taken that atom's site, and left that atom as the interstitial. The two may then cost less apart. Only the nearest neighbours are listed, so longer bonds may be left out."], "on_the_method": {"known_error": "This sort of defect wasn't checked systematically, but donors' levels deeper than 0.1 eV were 0.4 eV from measured ones on average, and anion vacancies' 0.6 eV; formation energies were 0.5 eV off for Schottky and Frenkel pairs, nearly all in halides, and a like calculation of neutral oxygen vacancies was 0.8 eV off."}}, "run_times": {"this_property": ["Our DFT code, r²SCAN single point (54 atoms, 12 k-points): 67 s on 4 vCPUs (Intel Xeon).", "Our DFT code, HSE06 single point, 2 runs (54 atoms, 12 k-points): 7.3 to 8.2 min each on 32 vCPUs (Intel Xeon).", "Our DFT code, r²SCAN single point with band energies (54 atoms, 36 k-points, bands at 4 k-points): 53 s on 16 vCPUs (Intel Xeon).", "Our DFT code, r²SCAN DFPT Γ-point phonons, permittivity and Born charges with their ground state (54 atoms, 36 k-points, 96-point k-mesh for the density and further k-points of its own for the field's response): 31 min on 16 vCPUs (Intel Xeon).", "pydefect, finite-size charge corrections, 6 runs: 1 to 3 s each on 4 vCPUs (AMD EPYC), summing to 13 s.", "Its runs, timed or not, include those on the perfect crystal, and any on an element, but not those behind its hull of competing phases."]}}